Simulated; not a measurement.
{"title": "The resistivity that dilute Mg adds to CoSi2", "method": "Plane-wave PAW DFT in our DFT code, at 570 eV with a Fermi–Dirac smearing of 0.1 eV. In a small cell of 81 sites, r²SCAN relaxed each defect from one or more shaken starts with no symmetry, and the lowest end was searched for lower electronic and magnetic states in each functional but LAK, which is run without spin, and only where r²SCAN finds no moment. A moment that gains under 0.01 eV is dropped. That form, and up to two within 0.2 eV of it, were then relaxed with their symmetry held in a large cell of 192 sites at the crystal's own lattice, which chose between them. The resistivity is that of a lone defect in the infinite metal, to all orders in the large cell's self-consistent potential (on 4×4×4 k-points), and is averaged over its equivalent sites and orientations. One at.% is one defect for each 100 of the crystal's atoms. At the Co site, a separate search in that small cell began with the guest in holes beside the empty site, or in the place of an unlike neighbour that had moved onto it. A few of its lowest new ends were further starts, and were ranked in the large cell too. One is taken if it's lower by about 0.02 eV or more. At the Co site, a lower form of another sort, with the guest well off that site or a host atom off its own, is given separately, as a pair. Its gain is from the final runs, while the energies of the next lowest ends are the relaxations', so the two can differ. PBEsol, RPBE and LAK take the same structure, scaled to their own volume of the crystal. It's the cold, dilute limit, with no phonons, clusters or Kondo effect, and with no spin–orbit coupling unless that is named.", "our tests": "In our r²SCAN tests on about ten symmetric defects in six good metals, a denser mesh or a smearing of 0.04 eV changed the resistivity by at most 2%, and a cell of half the size by at most 4% (or 5% for one very weak scatterer). On 28 impurities' places, about twice as many fresh starts of the same kinds found nothing lower by more than about 0.01 eV, but other kinds of start often did. The functionals' spread is no bound on the error. Every guest between the sites also had a separate search, which began with it in a host atom's place. That found a lower form for about one in twelve, all in compounds, and their records give that form or tell of it. About half of all the guests between the sites also had a wider search in VASP, which led to a form lower than ours for about 4% of them, so some of the rest probably have one too. Where H, B, C, N, O, F, P, S, Cl or Ar stands for a host atom, it was also searched from farther off that site. That found a lower form or pair at about one site in five, as their records say. Other guests had that search only in a few roomy hosts. About 600 of the searched sites also had a wider search in VASP, which led to a still lower form or pair at about 4% of them, so some of the rest probably have one too.", "lab check": "This method passed its lab check on elemental metals. The main method differed from the measured residual resistivities of 67 solutes and vacancies, in 12 elemental metals, by 30% on average, where our limit for passing is 35%. The 6 vacancies were off by a factor of 1.6 on average (5 too high), and the 12 solutes in cobalt by a factor of 1.6 on average (11 too low). The worst was a magnetic solute, too low by a factor of 4.9 in r²SCAN, but within a quarter in three other functionals. The main method differed from 6 less certain values, among them Ru's only two, by a factor of 2.3 on average. We found no measurement for Rh, Ir or a compound.", "host": {"formula": "CoSi2", "structure": "fluorite", "space group": "Fm-3m (225)", "a, b and c in r²SCAN, Å": [5.316, 5.316, 5.316]}, "defects": [{"defect": "Mg between the sites", "the added resistivity in the dilute limit, in µΩ·cm per at.%, as a mean over directions": {"r²SCAN": 2.07, "PBEsol": 1.98, "RPBE": 2.12, "LAK": 2.17}, "the methods' range, as % of their mean": 9, "that resistivity from the small cell, in r²SCAN": {"relaxed": 1.6}, "the relaxed defect, in r²SCAN": {"nearest atoms' distances from it, Å (and those of their sites in the perfect crystal)": ["8 Si at 2.47 (2.30)", "6 Co at 2.62 (2.66)"], "largest move of a host atom, Å": 0.17, "swelling of the crystal at a fixed number of sites, Å³, from the stress": 12.0, "Bader charge, e": 1.63, "host atoms' median Bader charges, e": {"Co": -1.16, "Si": 0.58}}, "search": {"starts": 1}, "doubts": ["Some of these results are doubtful; see the notes after them."], "notes_on_the_results": {"doubts": ["The small cell's value is 23% lower, so the large one's may not have converged."]}}, {"defect": "Mg on the Co site", "the added resistivity in the dilute limit, in µΩ·cm per at.%, as a mean over directions": {"r²SCAN": 12.4, "PBEsol": 11.5, "RPBE": 11.9, "LAK": 13.4}, "the methods' range, as % of their mean": 15, "that resistivity from the small cell, in r²SCAN": {"relaxed": 12.6, "with the host's atoms left on their sites": 6.56}, "the relaxed defect, in r²SCAN": {"nearest atoms' distances from it, Å (and those of their sites in the perfect crystal)": ["8 Si at 2.55 (2.30)"], "largest move of a host atom, Å": 0.25, "swelling of the crystal at a fixed number of sites, Å³, from the stress": 15.4, "Bader charge, e": 1.52, "host atoms' median Bader charges, e": {"Co": -1.17, "Si": 0.58}}, "search": {"starts": 1}, "notes_on_the_results": {"doubts": ["In r²SCAN it's only metastable, since the same atoms are 0.69 eV lower as a pair: Mg on one of Si's sites, near Si on the Co site."]}}, {"defect": "Mg on the Si site", "the added resistivity in the dilute limit, in µΩ·cm per at.%, as a mean over directions": {"r²SCAN": 7.64, "PBEsol": 7.12, "RPBE": 7.19, "LAK": 8.0}, "the methods' range, as % of their mean": 12, "that resistivity from the small cell, in r²SCAN": {"relaxed": 7.63, "with the host's atoms left on their sites": 9.03}, "the relaxed defect, in r²SCAN": {"nearest atoms' distances from it, Å (and those of their sites in the perfect crystal)": ["4 Co at 2.41 (2.30)", "6 Si at 2.69 (2.66)"], "largest move of a host atom, Å": 0.11, "swelling of the crystal at a fixed number of sites, Å³, from the stress": 6.9, "Bader charge, e": 1.59, "host atoms' median Bader charges, e": {"Co": -1.16, "Si": 0.58}}, "search": {"starts": 1}}], "lower pairs": [{"defect": "Mg on one of Si's sites, near Si on the Co site", "the added resistivity in the dilute limit, in µΩ·cm per at.%, as a mean over directions": {"r²SCAN": 9.47, "PBEsol": 9.32, "RPBE": 9.6, "LAK": 9.68}, "the methods' range, as % of their mean": 4, "its energy less that of Mg on the Co site, which has the same atoms, eV": {"r²SCAN": -0.69, "PBEsol": -0.71, "RPBE": -0.77}, "that resistivity from the small cell, in r²SCAN": {"relaxed": 9.58}, "the relaxed defect, in r²SCAN": {"nearest atoms' distances from it, Å (and those of their sites in the perfect crystal)": ["3 Co at 2.39 (2.27)", "1 Si at 2.48 (0.09)", "3 Si at 2.65 (2.61)", "3 Si at 2.79 (2.71)"], "largest move of a host atom, Å": 2.39, "distance from the site's middle, Å": 2.39, "its distance from the nearest site, which is Si's, Å": 0.09, "host atoms that moved over 1 Å": ["Si by 2.39 Å, to 0.09 Å from the nearest site, which is Co's"], "swelling of the crystal at a fixed number of sites, Å³, from the stress": 13.8, "Bader charge, e": 1.59, "host atoms' median Bader charges, e": {"Co": -1.17, "Si": 0.58}}, "search": {"starts": 2, "of which ended in this form": 1, "next lowest ends, in r²SCAN": [{"eV higher, in the large cell": 0.7, "nearest atoms": {"Si": 8}, "shortest distance, Å": 2.55}]}}], "where it sits": {"about": "Each place's energy over the lowest one's, in eV, with any host atom that it replaces returned to the crystal. Vibrations are left out, and this doesn't say how much dissolves. Those of the lower pairs that have a displaced host atom are left out of all this, and can be the lowest near a bound. The energies depend on the host's chemical potentials, and are given at the two outer bounds, where one of its own point defects costs nothing. A compound that forms a second phase first can stop an eV or more short of either. A functional is left out if those defects lack it, or if in it they would form by themselves. A place that is lowest at both bounds is lowest at any composition, and otherwise these don't settle it.", "at the bound that is rich in Co": {"between the sites": {"r²SCAN": 0.12, "PBEsol": 0.11, "RPBE": 0.37}, "on the Co site": {"r²SCAN": 1.69, "PBEsol": 1.6, "RPBE": 1.78}, "on the Si site": {"r²SCAN": 0.0, "PBEsol": 0.0, "RPBE": 0.0}}, "at the bound that is rich in Si": {"between the sites": {"r²SCAN": 0.0, "PBEsol": 0.0, "RPBE": 0.0}, "on the Co site": {"r²SCAN": 0.63, "PBEsol": 0.64, "RPBE": 0.51}, "on the Si site": {"r²SCAN": 0.35, "PBEsol": 0.31, "RPBE": 0.09}}, "halfway between those": {"between the sites": {"r²SCAN": 0.0, "PBEsol": 0.0, "RPBE": 0.14}, "on the Co site": {"r²SCAN": 1.1, "PBEsol": 1.06, "RPBE": 1.1}, "on the Si site": {"r²SCAN": 0.11, "PBEsol": 0.1, "RPBE": 0.0}}}, "series": ["The resistivity of Mg between the sites in conductors for wiring", "The resistivity of foreign atoms between the sites of CoSi2", "The resistivity of Mg in place of an atom in conductors for wiring", "The resistivity of foreign atoms on the Co site of CoSi2", "The resistivity of foreign atoms on the Si site of CoSi2", "The resistivity of Mg paired with a vacancy or a displaced atom in conductors for wiring"], "structures, in r²SCAN": {"crystal": {"primitive vectors, Å": [[0.0, 2.658, 2.658], [2.658, 0.0, 2.658], [2.658, 2.658, 0.0]], "atoms, Å": ["Co 0 0 0", "Si 1.329 1.329 1.329", "Si 3.987 3.987 3.987"], "supercell, in primitive vectors": [[4, 0, 0], [0, 4, 0], [0, 0, 4]]}, "Mg between the sites": {"place in the crystal, Å": [2.658, 2.658, 2.658], "nearest atoms, from there": ["Mg 0 0 0", "Si -1.429 -1.429 -1.429", "Si 1.429 1.429 1.429", "Si 1.429 1.429 -1.429", "Si -1.429 -1.429 1.429", "Si 1.429 -1.429 1.429", "Si -1.429 1.429 -1.429", "Si -1.429 1.429 1.429", "Si 1.429 -1.429 -1.429", "Co 0 0 -2.625", "Co 0 -2.625 0", "Co 2.625 0 0", "Co -2.625 0 0", "Co 0 2.625 0", "Co 0 0 2.625"]}, "Mg on the Co site": {"place in the crystal, Å": [0.0, 0.0, 0.0], "nearest atoms, from there": ["Mg 0 0 0", "Si 1.475 1.475 1.475", "Si -1.475 -1.475 1.475", "Si -1.475 1.475 -1.475", "Si -1.475 1.475 1.475", "Si 1.475 -1.475 -1.475", "Si 1.475 -1.475 1.475", "Si 1.475 1.475 -1.475", "Si -1.475 -1.475 -1.475", "Co 2.668 2.668 0", "Co -2.668 -2.668 0", "Co 2.668 0 2.668", "Co 0 -2.668 2.668", "Co -2.668 0 -2.668", "Co 0 2.668 -2.668", "Co 0 2.668 2.668", "Co -2.668 0 2.668", "Co -2.668 2.668 0", "Co 0 -2.668 -2.668", "Co 2.668 0 -2.668", "Co 2.668 -2.668 0"]}, "Mg on the Si site": {"place in the crystal, Å": [1.329, 1.329, 1.329], "nearest atoms, from there": ["Mg 0 0 0", "Co -1.393 -1.393 -1.393", "Co 1.393 1.393 -1.393", "Co 1.393 -1.393 1.393", "Co -1.393 1.393 1.393", "Si 0 0 2.694", "Si 0 2.694 0", "Si -2.694 0 0", "Si 2.694 0 0", "Si 0 -2.694 0", "Si 0 0 -2.694", "Si 2.666 2.666 0.009", "Si -2.666 -2.666 0.009", "Si 2.666 0.009 2.666", "Si -0.009 -2.666 2.666", "Si -2.666 0.009 -2.666", "Si -0.009 2.666 -2.666", "Si 0.009 2.666 2.666", "Si -2.666 -0.009 2.666", "Si -2.666 2.666 -0.009", "Si 0.009 -2.666 -2.666", "Si 2.666 -0.009 -2.666", "Si 2.666 -2.666 -0.009"]}, "Mg on one of Si's sites, near Si on the Co site": {"place of the site that lost its atom, Å": [0.0, 0.0, 0.0], "nearest atoms, from there": ["Si -0.051 -0.051 -0.051", "Mg 1.383 1.383 1.383", "Si -1.403 1.423 1.423", "Si 1.423 -1.403 1.423", "Si 1.423 1.423 -1.403", "Si -1.43 -1.43 -1.43", "Si -1.436 -1.436 1.42", "Si -1.436 1.42 -1.436", "Si 1.42 -1.436 -1.436", "Co -0.007 -2.657 2.652", "Co -0.007 2.652 -2.657", "Co -2.657 -0.007 2.652", "Co -2.657 2.652 -0.007", "Co 2.652 -0.007 -2.657", "Co 2.652 -2.657 -0.007", "Co -2.668 -2.668 -0.007", "Co -2.668 -0.007 -2.668", "Co -0.007 -2.668 -2.668", "Co 2.729 2.729 -0.065", "Co 2.729 -0.065 2.729", "Co -0.065 2.729 2.729", "Si -4.006 1.328 1.328", "Si 1.328 -4.006 1.328", "Si 1.328 1.328 -4.006", "Si 1.329 1.329 4.033", "Si 1.329 4.033 1.329", "Si 4.033 1.329 1.329"]}}, "run_times": ["r²SCAN relaxation of the perfect crystal in our DFT code (3 atoms): 4 s on 8 vCPUs (AMD EPYC).", "r²SCAN relaxations from several starts, without symmetry, in our DFT code, 4 runs (81 to 82 atoms): 302 to 1,035 s each on 16 vCPUs (AMD EPYC, Intel Xeon, Intel Xeon 6975P-C).", "r²SCAN search for lower electronic states in our DFT code, 4 runs (81 to 82 atoms): 266 to 607 s each on 16 vCPUs (AMD EPYC, Intel Xeon, Intel Xeon 6975P-C).", "PBEsol stresses of the perfect crystal, for its volume, in our DFT code (3 atoms): 7 s on 8 vCPUs (AMD EPYC).", "PBEsol search for lower electronic states in our DFT code, 4 runs (81 to 82 atoms): 106 to 540 s each on 16 vCPUs (AMD EPYC, Intel Xeon 6975P-C).", "RPBE stresses of the perfect crystal, for its volume, in our DFT code (3 atoms): 8 s on 8 vCPUs (AMD EPYC).", "RPBE search for lower electronic states in our DFT code, 4 runs (81 to 82 atoms): 167 to 1,108 s each on 16 vCPUs (Intel Xeon).", "r²SCAN relaxation in our DFT code, 4 runs (192 to 193 atoms): 68 to 156 s each on 16 vCPUs (AMD EPYC, Intel Xeon).", "r²SCAN residual resistivity in our DFT code, 10 runs (81 to 193 atoms): 35 to 409 s each on 16 vCPUs (AMD EPYC, Intel Xeon, Intel Xeon 6975P-C).", "PBEsol residual resistivity in our DFT code, 4 runs (192 to 193 atoms): 187 to 380 s each on 16 vCPUs (AMD EPYC, Intel Xeon, Intel Xeon 6975P-C).", "RPBE residual resistivity in our DFT code, 4 runs (192 to 193 atoms): 210 to 417 s each on 16 vCPUs (AMD EPYC, Intel Xeon, Intel Xeon 6975P-C).", "LAK stresses of the perfect crystal, for its volume, in our DFT code (3 atoms): 12 s on 8 vCPUs (AMD EPYC).", "LAK residual resistivity in our DFT code, 4 runs (192 to 193 atoms): 150 to 352 s each on 16 vCPUs (AMD EPYC, Intel Xeon, Intel Xeon 6975P-C).", "r²SCAN single point on the perfect supercell in our DFT code, 2 runs (81 to 192 atoms): 10 to 18 s each on 16 vCPUs (AMD EPYC).", "PBEsol single point on the perfect supercell in our DFT code (192 atoms): 19 s on 16 vCPUs (AMD EPYC).", "RPBE single point on the perfect supercell in our DFT code (192 atoms): 17 s on 16 vCPUs (AMD EPYC).", "r²SCAN stresses of the perfect crystal, for its volume, in our DFT code (3 atoms): 13 s on 8 vCPUs (AMD EPYC)."]}